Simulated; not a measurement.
{"formula": "PuO(OH)", "space_group": "P2_1/m", "property": "effective masses", "method": {"name": "r²SCAN without spin–orbit coupling or phonons, as the bare bands' conductivity masses, averaged over each edge's carriers at 300 K", "program": "The DFT code and BoltzTraP2 26.3.1"}, "notes": ["A carrier's mass is the harmonic mean over directions.", "The distance to the next band is the least at one k-point, among the states within 0.1 eV of the edge.", "The moments are held in their order, which a real crystal may have lost at 300 K. Another order, even of nearly the same energy, can halve or double a heavy mass.", "Values are capped at 50 mₑ. A heavier mass is only rough, and the interpolation's noise can make it far too light.", "In reality an actinide's 5f bands are much changed by spin–orbit coupling and by correlation, which are left out, so the figures for any edge that is made of them are only a rough guide.", "Coordinates of k are in the reciprocal axes of the conventional cell.", "The remaining notes are on the crystal's structure and ground state.", "A partly filled 5f shell has several states in r²SCAN, and a calculation can end in one that is up to 0.1 eV per atom above the lowest, with another gap and another ranking of the magnetic orders.", "r²SCAN puts the filled 5f levels of plutonium too high and the empty ones too low, so the real gap may be much wider than r²SCAN's, as it was by 1.5 to 2 eV in our tests of three dioxides.", "With spin–orbit coupling a gap in r²SCAN is usually too narrow, so it needn't be nearer the real one than the gap without.", "r²SCAN can choose the wrong magnetic order, or give one to a crystal that really has none."], "caution": "Some of these results are doubtful; see the notes after them.", "values": {"electron_mass_mₑ": 22, "electron_masses_by_direction_mₑ": {"along b": 8.8, "at 17° from c": "over 50", "at 17° from the normal to the bc plane": "over 50"}, "electron_density_of_states_mass_mₑ": 28, "effective_density_of_conduction_states_at_300_K_per_cm3": 3.7e+21, "conduction_bottom_at": "zone-boundary point k = (0.5, 0.5, 0)", "distance_to_the_next_conduction_band_of_its_spin_eV": 0.02, "hole_mass_mₑ": 22, "hole_masses_by_direction_mₑ": {"along b": 10, "at 14° from the normal to the bc plane": 48, "at 14° from c": "over 50"}, "hole_density_of_states_mass_mₑ": 18, "effective_density_of_valence_states_at_300_K_per_cm3": 2e+21, "valence_top_at": "zone-boundary point k = (0.5, 0.5, −0.5)", "distance_to_the_next_valence_band_of_its_spin_eV": 0.07}, "structure": {"cell": {"a": 4.361, "b": 3.81, "c": 6.254, "beta": 106.55}, "sites": [["Pu", "2e", 0.1788, 0.25, 0.3064], ["O", "2e", 0.7379, 0.25, 0.4601], ["O", "2e", 0.7457, 0.25, 0.9381], ["H", "2e", 0.5213, 0.25, 0.9296]], "relaxed_in": "r²SCAN", "starting_structure": "a calculated one from the Open Quantum Materials Database"}, "ground_state": {"method": "r²SCAN", "program": "dft", "energy_above_hull_meV_per_atom": 123, "magnetic_order": "antiferromagnetic"}, "notes_on_the_results": {"notes": ["The conduction band comes within 0.02 eV of its bottom at the zone-boundary point k = (0.5, 0.5, −0.5) too.", "Electrons, whose edge lies at the zone-boundary point k = (0.5, 0.5, 0): 8.82 mₑ along b, 64 at 17° from c and 110 at 17° from the normal to the bc plane, with a harmonic mean of 21.8. Their band comes within 0.02 eV of that edge at the zone-boundary point k = (0.5, 0.5, −0.5), where the gap counts as direct. Their density-of-states mass, with all bands and valleys, is 28.0 mₑ. At the edge's own wavevector, the next band of its spin lies 0.31 eV higher. Among the states within 0.1 eV of the edge, that vertical distance falls to about 0.02 eV.", "Holes, whose edge lies at the zone-boundary point k = (0.5, 0.5, −0.5): 10.0 mₑ along b, 47.6 at 14° from the normal to the bc plane and 60 at 14° from c, with a harmonic mean of 21.8. Their density-of-states mass, with all bands and valleys, is 18.2 mₑ. At the edge's own wavevector, the next band of its spin lies 0.37 eV lower. Among the states within 0.1 eV of the edge, that vertical distance falls to about 0.07 eV.", "HSE06 puts the conduction bottom at Γ, so the electrons' masses may differ from these.", "HSE06 puts the valence top at zone-boundary point k = (0.5, 0, 0), so the holes' masses may differ from these.", "The gap of these bands, 0.79 eV, is well under HSE06's, 2.75, so their edges may be other states than the real ones, or have other shapes.", "The remaining notes are on the crystal's structure and ground state.", "The ground state's moments on plutonium are the spins alone, without the orbital moments that spin–orbit coupling brings. The real moments on plutonium, and their order, may be quite different, or they may vanish.", "Against the structure on which the magnetic orders were first compared, the lowest one's relaxation strains the crystal by up to 2.3% and shifts atoms by up to 0.09 Å."], "on_the_method": {"known_error": "We have no test on magnets or on bands as narrow as its electrons' and holes', whose masses depend strongly on the functional, and whose real carriers often hop as small polarons."}}, "run_times": {"this_property": ["r²SCAN single point with band energies, 5 runs (8 atoms, 378 k-points, spin-polarised): from 57 s (bands at 144 k-points) to 86 s (bands at 320 k-points) on 16 vCPUs (Intel Xeon), summing to 5.8 min.", "BoltzTraP2, band interpolation and Boltzmann transport (8 atoms, 12 bands, 407 irreducible k-points): 7 s on 4 vCPUs (AMD EPYC).", "Together these used 94 vCPU-minutes."]}}